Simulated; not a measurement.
{"formula": "Mn3CoAl4", "space_group": "P4/mmm", "property": "magnetic ground state among collinear orders", "method": {"name": "r²SCAN", "program": "dft", "known_error": "On metals of V to Ni other than oxides and halides in our tests, it told rightly whether a magnet has a net moment or is an antiferromagnet in 82 of 96, made strong magnets' net moments 14% too large on average, and gave moments to 13 of 22 that have no magnetic order. Its competing phases and elements may have used one too. Put on one zero, their energies agreed within 0.13 meV per atom in nine of ten, but about one magnetic run in fifty ended in another state."}, "notes": ["The moments are spins alone, and a site's is that within a sphere whose radius is about 0.4 of its atom's shortest bond.", "A label such as Mn1 counts that element's sites, in the structure's order.", "Moments that are too large can reverse the polarisation's sign, as they do in iron.", "r²SCAN puts the magnetic metals Cr, Fe and Co too low in energy beside many of their compounds, so one that has been made can seem unstable, most of all where that element is among its competing phases.", "In our tests r²SCAN made most magnetic metals' net moments too large, a few by over half. A weak moment can be several times too large, and even a large one may not be real.", "r²SCAN's large moments on Mn made several metals' volumes over 5% too large in our tests."], "caution": "Some of these results are doubtful; see the notes after them.", "values": {"magnetic_order": "ferrimagnetic", "kind_of_order_is_decided_in_this_method": true, "net_moment_μB_per_formula_unit": 2.3, "magnetisation_T": 0.25, "site_moments_μB": {"Mn1": -3.23, "Mn2": 3.07, "Co": -0.6, "Al2": -0.04}, "spin_polarisation_at_fermi_level_percent": -14, "list_of_orders": [{"order": "the ground state's order (spins opposed in none of the Mn1–Mn1 pairs at 2.76 Å, all of the Mn1–Mn2 pairs at 3.58 Å and none of the Mn2–Mn2 pairs at 6.42 Å)", "energy_meV_per_magnetic_atom": -16.8}, {"order": "spins opposed in none of the Mn1–Mn1 pairs at 2.76 Å, all of the Mn1–Mn2 pairs at 3.58 Å and all of the Mn2–Mn2 pairs at 6.42 Å", "energy_meV_per_magnetic_atom": -4.4}, {"order": "spins opposed in none of the Mn1–Mn1 pairs at 2.76 Å, half of the Mn1–Mn2 pairs at 3.58 Å and all of the Mn2–Mn2 pairs at 6.42 Å", "energy_meV_per_magnetic_atom": -1.8}, {"order": "parallel spins", "energy_meV_per_magnetic_atom": 0}, {"order": "spins opposed in all of the Mn1–Mn1 pairs at 2.76 Å, none of the Mn1–Mn2 pairs at 3.58 Å and none of the Mn2–Mn2 pairs at 6.42 Å", "energy_meV_per_magnetic_atom": 42}]}, "structure": {"cell": {"a": 2.814, "c": 13.357}, "sites": [["Mn", "1a", 0, 0, 0], ["Mn", "2g", 0, 0, 0.2646], ["Co", "1b", 0, 0, 0.5], ["Al", "2h", 0.5, 0.5, 0.1334], ["Al", "2h", 0.5, 0.5, 0.3947]], "relaxed_in": "r²SCAN", "starting_structure": "a calculated one from the Alexandria database"}, "ground_state": {"method": "r²SCAN", "program": "dft", "energy_above_hull_meV_per_atom": 10}, "notes_on_the_results": {"notes": ["By their coarse meshes of k-points, the list's energies can be several meV off.", "The polarisation is averaged over about 0.1 eV, and is negative since it favours the minority spin.", "Spins are parallel out to 2.81 Å, and opposed in all of the Co–Mn2 pairs at 3.14 Å and in all of the Mn1–Mn2 pairs at 3.53 Å.", "This is the lowest state found from 14 collinear starts. The list's distances and energies, per Mn or Co atom, are from rougher runs with fewer k-points, on the structure relaxed from parallel spins. With the two compared states relaxed and with the full k-points, this state lies 26 meV per Mn or Co atom below the state whose large Mn spins are parallel. The list leaves out further states, from +8.7 up."]}}